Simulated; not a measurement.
{"series": "On MgF₂(110), one Mg atom takes one OCH₃ after another", "what_changes": "their number", "about": "These values are gathered from the members' own records, and the series may have further members that aren't given here. A pair of members is compared in the methods that have both. The methods disagree on it if two put it in opposite orders, each by more than any stated margin, and it's otherwise too close to tell if one is within that margin. Signs are counted likewise. A percentage is null where the mean size is within the margin. Agreement between methods doesn't show that they're right.", "quantities": [{"quantity": "the energy to take up the last ligand from its acid, in eV", "methods_and_checks": ["A model of a step in thermal atomic layer etching. Materials and reagents are varied systematically, so this pair needn't be a known or workable etch. Each value is the energy of its equation's right side less the left, so a large positive one is a very unfavourable step. What isn't in square brackets is a gas. Each gas is the one written molecule, though some would condense or form dimers, as those of Al and Ga do strongly. Plane-wave PAW DFT, with no zero-point terms. Learned potentials proposed the structures, r²SCAN+rVV10 converged them, and any other method is a single point on those. RPBE has no dispersion term, so can put a state that dispersion binds, as it does a large adsorbed molecule, far too high. This sort missed our check against the temperatures at which chlorosilanes and TiCl₄ begin to etch fluoride powders, which tests only an order. Over 17 cases, the energy of an atom's whole removal from one flat face in r²SCAN+rVV10 put 28 of 38 like pairs (74%) in the measured order, where the mark was 75% and chance gives 50%. Those cases rest on seven slabs, and no other ligand or sort of surface was tested. With two or more ligands on the atom, one search alone can miss a far lower form. "], "members": [{"member": "1", "note": "[surface] + CH₃OH → [Mg with 1 OCH₃] + HF.", "r²SCAN+rVV10": 0.65, "HSE06-D3(BJ)": 0.59, "rev-vdW-DF2": 0.63, "RPBE": 0.93, "ωB97M-V": 0.61}, {"member": "2", "note": "[Mg with 1 OCH₃] + CH₃OH → [Mg with 2 OCH₃] + HF.", "r²SCAN+rVV10": 0.7, "HSE06-D3(BJ)": 0.64, "rev-vdW-DF2": 0.68, "RPBE": 1.04, "ωB97M-V": 0.66}], "agreement": {"margin": 0.03, "all methods but RPBE": {"on_each_member's_sign": {"agree": 2, "disagree": 0}, "on_each_pair's_order": {"agree": 1, "disagree": 0}}, "all methods": {"on_each_member's_sign": {"agree": 2, "disagree": 0}, "on_each_pair's_order": {"agree": 1, "disagree": 0}}, "HSE06-D3(BJ) against r²SCAN+rVV10": {"on_each_member's_sign": {"agree": 2, "disagree": 0}, "on_each_pair's_order": {"agree": 1, "disagree": 0}, "mean_difference": -0.06, "mean_absolute_difference_as_percent_of_the_mean_size": 8.9, "mean_absolute_difference_in_changes_between_members_as_percent_of_their_mean_size": 0.0}, "rev-vdW-DF2 against r²SCAN+rVV10": {"on_each_member's_sign": {"agree": 2, "disagree": 0}, "on_each_pair's_order": {"agree": 1, "disagree": 0}, "mean_difference": -0.02, "mean_absolute_difference_as_percent_of_the_mean_size": 3.0, "mean_absolute_difference_in_changes_between_members_as_percent_of_their_mean_size": 0.0}, "ωB97M-V against r²SCAN+rVV10": {"on_each_member's_sign": {"agree": 2, "disagree": 0}, "on_each_pair's_order": {"agree": 1, "disagree": 0}, "mean_difference": -0.04, "mean_absolute_difference_as_percent_of_the_mean_size": 5.9, "mean_absolute_difference_in_changes_between_members_as_percent_of_their_mean_size": 0.0}, "RPBE against r²SCAN+rVV10": {"on_each_member's_sign": {"agree": 2, "disagree": 0}, "on_each_pair's_order": {"agree": 1, "disagree": 0}, "mean_difference": 0.31, "mean_absolute_difference_as_percent_of_the_mean_size": 45.9, "mean_absolute_difference_in_changes_between_members_as_percent_of_their_mean_size": 120.0}}}, {"quantity": "the energy for the atom to leave with its ligands, in eV", "methods_and_checks": ["A model of a step in thermal atomic layer etching. Materials and reagents are varied systematically, so this pair needn't be a known or workable etch. Each value is the energy of its equation's right side less the left, so a large positive one is a very unfavourable step. What isn't in square brackets is a gas. Each gas is the one written molecule, though some would condense or form dimers, as those of Al and Ga do strongly. Plane-wave PAW DFT, with no zero-point terms. Learned potentials proposed the structures, r²SCAN+rVV10 converged them, and any other method is a single point on those. RPBE has no dispersion term, so can put a state that dispersion binds, as it does a large adsorbed molecule, far too high. This sort missed our check against the temperatures at which chlorosilanes and TiCl₄ begin to etch fluoride powders, which tests only an order. Over 17 cases, the energy of an atom's whole removal from one flat face in r²SCAN+rVV10 put 28 of 38 like pairs (74%) in the measured order, where the mark was 75% and chance gives 50%. Those cases rest on seven slabs, and no other ligand or sort of surface was tested. With two or more ligands on the atom, one search alone can miss a far lower form. "], "members": [{"member": "1", "note": "[Mg with 1 OCH₃] → [vacancy] + MgF(OCH₃). In r²SCAN+rVV10 the vacancy can heal by 1.0 eV.", "r²SCAN+rVV10": 6.22, "HSE06-D3(BJ)": 5.99, "rev-vdW-DF2": 5.46, "RPBE": 4.15, "ωB97M-V": 6.0}, {"member": "2", "note": "[Mg with 2 OCH₃] → [vacancy] + Mg(OCH₃)₂. In r²SCAN+rVV10 the vacancy can heal by 1.0 eV.", "r²SCAN+rVV10": 6.2, "HSE06-D3(BJ)": 6.02, "rev-vdW-DF2": 5.47, "RPBE": 3.84, "ωB97M-V": 6.03}], "agreement": {"margin": 0.03, "all methods but RPBE": {"on_each_member's_sign": {"agree": 2, "disagree": 0}, "on_each_pair's_order": {"agree": 0, "disagree": 0, "too_close_to_tell": 1}}, "all methods": {"on_each_member's_sign": {"agree": 2, "disagree": 0}, "on_each_pair's_order": {"agree": 0, "disagree": 0, "too_close_to_tell": 1}}, "HSE06-D3(BJ) against r²SCAN+rVV10": {"on_each_member's_sign": {"agree": 2, "disagree": 0}, "on_each_pair's_order": {"agree": 0, "disagree": 0, "too_close_to_tell": 1}, "mean_difference": -0.205, "mean_absolute_difference_as_percent_of_the_mean_size": 3.3, "mean_absolute_difference_in_changes_between_members_as_percent_of_their_mean_size": null}, "rev-vdW-DF2 against r²SCAN+rVV10": {"on_each_member's_sign": {"agree": 2, "disagree": 0}, "on_each_pair's_order": {"agree": 0, "disagree": 0, "too_close_to_tell": 1}, "mean_difference": -0.745, "mean_absolute_difference_as_percent_of_the_mean_size": 12.0, "mean_absolute_difference_in_changes_between_members_as_percent_of_their_mean_size": null}, "ωB97M-V against r²SCAN+rVV10": {"on_each_member's_sign": {"agree": 2, "disagree": 0}, "on_each_pair's_order": {"agree": 0, "disagree": 0, "too_close_to_tell": 1}, "mean_difference": -0.195, "mean_absolute_difference_as_percent_of_the_mean_size": 3.1, "mean_absolute_difference_in_changes_between_members_as_percent_of_their_mean_size": null}, "RPBE against r²SCAN+rVV10": {"on_each_member's_sign": {"agree": 2, "disagree": 0}, "on_each_pair's_order": {"agree": 0, "disagree": 0, "too_close_to_tell": 1}, "mean_difference": -2.21, "mean_absolute_difference_as_percent_of_the_mean_size": 35.7, "mean_absolute_difference_in_changes_between_members_as_percent_of_their_mean_size": null}}}, {"quantity": "the energy of the whole removal from this site, in eV", "methods_and_checks": ["A model of a step in thermal atomic layer etching. Materials and reagents are varied systematically, so this pair needn't be a known or workable etch. Each value is the energy of its equation's right side less the left, so a large positive one is a very unfavourable step. What isn't in square brackets is a gas. Each gas is the one written molecule, though some would condense or form dimers, as those of Al and Ga do strongly. Plane-wave PAW DFT, with no zero-point terms. Learned potentials proposed the structures, r²SCAN+rVV10 converged them, and any other method is a single point on those. RPBE has no dispersion term, so can put a state that dispersion binds, as it does a large adsorbed molecule, far too high. This sort missed our check against the temperatures at which chlorosilanes and TiCl₄ begin to etch fluoride powders, which tests only an order. Over 17 cases, the energy of an atom's whole removal from one flat face in r²SCAN+rVV10 put 28 of 38 like pairs (74%) in the measured order, where the mark was 75% and chance gives 50%. Those cases rest on seven slabs, and no other ligand or sort of surface was tested. With two or more ligands on the atom, one search alone can miss a far lower form. "], "members": [{"member": "1", "note": "[surface] + CH₃OH → [vacancy] + MgF(OCH₃) + HF. In r²SCAN+rVV10 the vacancy can heal by 1.0 eV.", "r²SCAN+rVV10": 6.87, "HSE06-D3(BJ)": 6.59, "rev-vdW-DF2": 6.09, "RPBE": 5.08, "ωB97M-V": 6.61}, {"member": "2", "note": "[surface] + 2 CH₃OH → [vacancy] + Mg(OCH₃)₂ + 2 HF. In r²SCAN+rVV10 the vacancy can heal by 1.0 eV.", "r²SCAN+rVV10": 7.56, "HSE06-D3(BJ)": 7.25, "rev-vdW-DF2": 6.78, "RPBE": 5.81, "ωB97M-V": 7.29}], "agreement": {"margin": 0.03, "all methods but RPBE": {"on_each_member's_sign": {"agree": 2, "disagree": 0}, "on_each_pair's_order": {"agree": 1, "disagree": 0}}, "all methods": {"on_each_member's_sign": {"agree": 2, "disagree": 0}, "on_each_pair's_order": {"agree": 1, "disagree": 0}}, "HSE06-D3(BJ) against r²SCAN+rVV10": {"on_each_member's_sign": {"agree": 2, "disagree": 0}, "on_each_pair's_order": {"agree": 1, "disagree": 0}, "mean_difference": -0.295, "mean_absolute_difference_as_percent_of_the_mean_size": 4.1, "mean_absolute_difference_in_changes_between_members_as_percent_of_their_mean_size": 4.3}, "rev-vdW-DF2 against r²SCAN+rVV10": {"on_each_member's_sign": {"agree": 2, "disagree": 0}, "on_each_pair's_order": {"agree": 1, "disagree": 0}, "mean_difference": -0.78, "mean_absolute_difference_as_percent_of_the_mean_size": 10.8, "mean_absolute_difference_in_changes_between_members_as_percent_of_their_mean_size": 0.0}, "ωB97M-V against r²SCAN+rVV10": {"on_each_member's_sign": {"agree": 2, "disagree": 0}, "on_each_pair's_order": {"agree": 1, "disagree": 0}, "mean_difference": -0.265, "mean_absolute_difference_as_percent_of_the_mean_size": 3.7, "mean_absolute_difference_in_changes_between_members_as_percent_of_their_mean_size": 1.4}, "RPBE against r²SCAN+rVV10": {"on_each_member's_sign": {"agree": 2, "disagree": 0}, "on_each_pair's_order": {"agree": 1, "disagree": 0}, "mean_difference": -1.77, "mean_absolute_difference_as_percent_of_the_mean_size": 24.5, "mean_absolute_difference_in_changes_between_members_as_percent_of_their_mean_size": 5.8}}}, {"quantity": "the energy of the whole removal from the bulk crystal, in eV", "methods_and_checks": ["A model of a step in thermal atomic layer etching. Materials and reagents are varied systematically, so this pair needn't be a known or workable etch. Each value is the energy of its equation's right side less the left, so a large positive one is a very unfavourable step. What isn't in square brackets is a gas. Each gas is the one written molecule, though some would condense or form dimers, as those of Al and Ga do strongly. Plane-wave PAW DFT, with no zero-point terms. Learned potentials proposed the structures, r²SCAN+rVV10 converged them, and any other method is a single point on those. RPBE has no dispersion term, so can put a state that dispersion binds, as it does a large adsorbed molecule, far too high. This sort missed our check against the temperatures at which chlorosilanes and TiCl₄ begin to etch fluoride powders, which tests only an order. Over 17 cases, the energy of an atom's whole removal from one flat face in r²SCAN+rVV10 put 28 of 38 like pairs (74%) in the measured order, where the mark was 75% and chance gives 50%. Those cases rest on seven slabs, and no other ligand or sort of surface was tested. With two or more ligands on the atom, one search alone can miss a far lower form. "], "members": [{"member": "1", "note": "[Mg's share of the crystal] + CH₃OH → MgF(OCH₃) + HF.", "r²SCAN+rVV10": 5.03, "HSE06-D3(BJ)": 4.87, "rev-vdW-DF2": 4.48, "RPBE": 3.75, "ωB97M-V": 4.83}, {"member": "2", "note": "[Mg's share of the crystal] + 2 CH₃OH → Mg(OCH₃)₂ + 2 HF.", "r²SCAN+rVV10": 5.72, "HSE06-D3(BJ)": 5.54, "rev-vdW-DF2": 5.17, "RPBE": 4.48, "ωB97M-V": 5.51}], "agreement": {"margin": 0.03, "all methods but RPBE": {"on_each_member's_sign": {"agree": 2, "disagree": 0}, "on_each_pair's_order": {"agree": 1, "disagree": 0}}, "all methods": {"on_each_member's_sign": {"agree": 2, "disagree": 0}, "on_each_pair's_order": {"agree": 1, "disagree": 0}}, "HSE06-D3(BJ) against r²SCAN+rVV10": {"on_each_member's_sign": {"agree": 2, "disagree": 0}, "on_each_pair's_order": {"agree": 1, "disagree": 0}, "mean_difference": -0.17, "mean_absolute_difference_as_percent_of_the_mean_size": 3.2, "mean_absolute_difference_in_changes_between_members_as_percent_of_their_mean_size": 2.9}, "rev-vdW-DF2 against r²SCAN+rVV10": {"on_each_member's_sign": {"agree": 2, "disagree": 0}, "on_each_pair's_order": {"agree": 1, "disagree": 0}, "mean_difference": -0.55, "mean_absolute_difference_as_percent_of_the_mean_size": 10.2, "mean_absolute_difference_in_changes_between_members_as_percent_of_their_mean_size": 0.0}, "ωB97M-V against r²SCAN+rVV10": {"on_each_member's_sign": {"agree": 2, "disagree": 0}, "on_each_pair's_order": {"agree": 1, "disagree": 0}, "mean_difference": -0.205, "mean_absolute_difference_as_percent_of_the_mean_size": 3.8, "mean_absolute_difference_in_changes_between_members_as_percent_of_their_mean_size": 1.4}, "RPBE against r²SCAN+rVV10": {"on_each_member's_sign": {"agree": 2, "disagree": 0}, "on_each_pair's_order": {"agree": 1, "disagree": 0}, "mean_difference": -1.26, "mean_absolute_difference_as_percent_of_the_mean_size": 23.4, "mean_absolute_difference_in_changes_between_members_as_percent_of_their_mean_size": 5.8}}}, {"quantity": "the energy to take up the last ligand from another reagent, in eV", "methods_and_checks": ["A model of a step in thermal atomic layer etching. Materials and reagents are varied systematically, so this pair needn't be a known or workable etch. Each value is the energy of its equation's right side less the left, so a large positive one is a very unfavourable step. What isn't in square brackets is a gas. Each gas is the one written molecule, though some would condense or form dimers, as those of Al and Ga do strongly. Plane-wave PAW DFT, with no zero-point terms. Learned potentials proposed the structures, r²SCAN+rVV10 converged them, and any other method is a single point on those. RPBE has no dispersion term, so can put a state that dispersion binds, as it does a large adsorbed molecule, far too high. This sort missed our check against the temperatures at which chlorosilanes and TiCl₄ begin to etch fluoride powders, which tests only an order. Over 17 cases, the energy of an atom's whole removal from one flat face in r²SCAN+rVV10 put 28 of 38 like pairs (74%) in the measured order, where the mark was 75% and chance gives 50%. Those cases rest on seven slabs, and no other ligand or sort of surface was tested. With two or more ligands on the atom, one search alone can miss a far lower form. "], "members": [{"member": "1", "note": "[surface] + Si(CH₃)₃(OCH₃) → [Mg with 1 OCH₃] + SiF(CH₃)₃.", "r²SCAN+rVV10": 0.11, "HSE06-D3(BJ)": 0.08, "rev-vdW-DF2": 0.12, "RPBE": 0.32, "ωB97M-V": 0.09}, {"member": "2", "note": "[Mg with 1 OCH₃] + Si(CH₃)₃(OCH₃) → [Mg with 2 OCH₃] + SiF(CH₃)₃.", "r²SCAN+rVV10": 0.15, "HSE06-D3(BJ)": 0.13, "rev-vdW-DF2": 0.18, "RPBE": 0.43, "ωB97M-V": 0.14}], "agreement": {"margin": 0.03, "all methods but RPBE": {"on_each_member's_sign": {"agree": 2, "disagree": 0}, "on_each_pair's_order": {"agree": 1, "disagree": 0}}, "all methods": {"on_each_member's_sign": {"agree": 2, "disagree": 0}, "on_each_pair's_order": {"agree": 1, "disagree": 0}}, "HSE06-D3(BJ) against r²SCAN+rVV10": {"on_each_member's_sign": {"agree": 2, "disagree": 0}, "on_each_pair's_order": {"agree": 1, "disagree": 0}, "mean_difference": -0.025, "mean_absolute_difference_as_percent_of_the_mean_size": 19.2, "mean_absolute_difference_in_changes_between_members_as_percent_of_their_mean_size": 25.0}, "rev-vdW-DF2 against r²SCAN+rVV10": {"on_each_member's_sign": {"agree": 2, "disagree": 0}, "on_each_pair's_order": {"agree": 1, "disagree": 0}, "mean_difference": 0.02, "mean_absolute_difference_as_percent_of_the_mean_size": 15.4, "mean_absolute_difference_in_changes_between_members_as_percent_of_their_mean_size": 50.0}, "ωB97M-V against r²SCAN+rVV10": {"on_each_member's_sign": {"agree": 2, "disagree": 0}, "on_each_pair's_order": {"agree": 1, "disagree": 0}, "mean_difference": -0.015, "mean_absolute_difference_as_percent_of_the_mean_size": 11.5, "mean_absolute_difference_in_changes_between_members_as_percent_of_their_mean_size": 25.0}, "RPBE against r²SCAN+rVV10": {"on_each_member's_sign": {"agree": 2, "disagree": 0}, "on_each_pair's_order": {"agree": 1, "disagree": 0}, "mean_difference": 0.245, "mean_absolute_difference_as_percent_of_the_mean_size": 188.5, "mean_absolute_difference_in_changes_between_members_as_percent_of_their_mean_size": 175.0}}}, {"quantity": "the energy of the whole removal from this site by that reagent, in eV", "methods_and_checks": ["A model of a step in thermal atomic layer etching. Materials and reagents are varied systematically, so this pair needn't be a known or workable etch. Each value is the energy of its equation's right side less the left, so a large positive one is a very unfavourable step. What isn't in square brackets is a gas. Each gas is the one written molecule, though some would condense or form dimers, as those of Al and Ga do strongly. Plane-wave PAW DFT, with no zero-point terms. Learned potentials proposed the structures, r²SCAN+rVV10 converged them, and any other method is a single point on those. RPBE has no dispersion term, so can put a state that dispersion binds, as it does a large adsorbed molecule, far too high. This sort missed our check against the temperatures at which chlorosilanes and TiCl₄ begin to etch fluoride powders, which tests only an order. Over 17 cases, the energy of an atom's whole removal from one flat face in r²SCAN+rVV10 put 28 of 38 like pairs (74%) in the measured order, where the mark was 75% and chance gives 50%. Those cases rest on seven slabs, and no other ligand or sort of surface was tested. With two or more ligands on the atom, one search alone can miss a far lower form. "], "members": [{"member": "1", "note": "[surface] + Si(CH₃)₃(OCH₃) → [vacancy] + MgF(OCH₃) + SiF(CH₃)₃. In r²SCAN+rVV10 the vacancy can heal by 1.0 eV.", "r²SCAN+rVV10": 6.32, "HSE06-D3(BJ)": 6.08, "rev-vdW-DF2": 5.58, "RPBE": 4.46, "ωB97M-V": 6.09}, {"member": "2", "note": "[surface] + 2 Si(CH₃)₃(OCH₃) → [vacancy] + Mg(OCH₃)₂ + 2 SiF(CH₃)₃. In r²SCAN+rVV10 the vacancy can heal by 1.0 eV.", "r²SCAN+rVV10": 6.46, "HSE06-D3(BJ)": 6.24, "rev-vdW-DF2": 5.77, "RPBE": 4.58, "ωB97M-V": 6.26}], "agreement": {"margin": 0.03, "all methods but RPBE": {"on_each_member's_sign": {"agree": 2, "disagree": 0}, "on_each_pair's_order": {"agree": 1, "disagree": 0}}, "all methods": {"on_each_member's_sign": {"agree": 2, "disagree": 0}, "on_each_pair's_order": {"agree": 1, "disagree": 0}}, "HSE06-D3(BJ) against r²SCAN+rVV10": {"on_each_member's_sign": {"agree": 2, "disagree": 0}, "on_each_pair's_order": {"agree": 1, "disagree": 0}, "mean_difference": -0.23, "mean_absolute_difference_as_percent_of_the_mean_size": 3.6, "mean_absolute_difference_in_changes_between_members_as_percent_of_their_mean_size": 14.3}, "rev-vdW-DF2 against r²SCAN+rVV10": {"on_each_member's_sign": {"agree": 2, "disagree": 0}, "on_each_pair's_order": {"agree": 1, "disagree": 0}, "mean_difference": -0.715, "mean_absolute_difference_as_percent_of_the_mean_size": 11.2, "mean_absolute_difference_in_changes_between_members_as_percent_of_their_mean_size": 35.7}, "ωB97M-V against r²SCAN+rVV10": {"on_each_member's_sign": {"agree": 2, "disagree": 0}, "on_each_pair's_order": {"agree": 1, "disagree": 0}, "mean_difference": -0.215, "mean_absolute_difference_as_percent_of_the_mean_size": 3.4, "mean_absolute_difference_in_changes_between_members_as_percent_of_their_mean_size": 21.4}, "RPBE against r²SCAN+rVV10": {"on_each_member's_sign": {"agree": 2, "disagree": 0}, "on_each_pair's_order": {"agree": 1, "disagree": 0}, "mean_difference": -1.87, "mean_absolute_difference_as_percent_of_the_mean_size": 29.3, "mean_absolute_difference_in_changes_between_members_as_percent_of_their_mean_size": 14.3}}}]}